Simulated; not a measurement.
{"formula": "U3Co2Si7", "space_group": "Cmmm", "property": "electric field gradients and quadrupole couplings", "method": {"name": "r²SCAN", "program": "dft", "known_error": "In our tests on 74 crystals, none a known magnet or with a U, 83 quadrupole couplings lay typically 10% from the measured ones, but small ones can be far off, and in four salts with nearly degenerate d orbitals Fe's Mössbauer splittings were mostly 1.6 to 3 times too large."}, "notes": ["The gradients are for atoms at rest. Vzz is the tensor's principal value of largest size. A coupling is the size of eQVzz/h, for the isotope's tabulated quadrupole moment Q (Stone, IAEA, INDC(NDS)-0833, 2021). A site's number counts its element's sites in the structure's order.", "Spin–orbit coupling is left out, which can move the gradients at and beside U. In our tests it moved some heavy elements' by next to nothing, and Bi's in Bi₂Se₃ by over half.", "The gradients are those of the magnetic state, whose order, uneven filling of the orbitals or slight distortion can give a site a gradient or an asymmetry that the structure's symmetry forbids. Where it makes a site's atoms differ, the largest is given. An NQR line leaves out the hyperfine field of that order, which would split it.", "The remaining notes are on the crystal's structure and ground state.", "A partly filled 5f shell has several states in r²SCAN, and a calculation can end in one that is up to 0.1 eV per atom above the lowest, with another gap and another ranking of the magnetic orders. In our tests, r²SCAN's volumes for metals with moments on uranium ran from 4% too small to 7% too large.", "DFT can miss strong correlation in the 5f bands of uranium, so the real states at the Fermi level may be quite different.", "r²SCAN can give a metal moments that are too large, or that the real one lacks, and can choose the wrong order."], "caution": "Some of these results are doubtful; see the notes after them.", "values": {"sites": {"U1": {"Vzz_1e21_V_per_m2": null}, "U2": {"Vzz_1e21_V_per_m2": null}, "Co": {"Vzz_1e21_V_per_m2": 0.91, "asymmetry": 0.65, "Vzz_axis": "along c", "isotope": "59Co", "quadrupole_coupling_size_MHz": 9.29, "highest_NQR_line_MHz": 1.9}, "Si1": {"Vzz_1e21_V_per_m2": 6.46, "asymmetry": 0.05}, "Si2": {"Vzz_1e21_V_per_m2": 2.77, "asymmetry": 0.2}, "Si3": {"Vzz_1e21_V_per_m2": 6.45, "asymmetry": 0.03}, "Si4": {"Vzz_1e21_V_per_m2": 5.85, "asymmetry": 0.06}}}, "structure": {"cell": {"a": 3.961, "b": 24.695, "c": 4.017}, "sites": [["U", "2a", 0, 0, 0], ["U", "4j", 0, 0.3163, 0.5], ["Co", "4i", 0, 0.1289, 0], ["Si", "2c", 0.5, 0, 0.5], ["Si", "4i", 0, 0.2213, 0], ["Si", "4i", 0, 0.4134, 0], ["Si", "4j", 0, 0.0872, 0.5]], "relaxed_in": "r²SCAN", "starting_structure": "a calculated one from the Materials Project"}, "ground_state": {"method": "r²SCAN", "program": "dft", "energy_above_hull_meV_per_atom": 0, "magnetic_order": "antiferromagnetic"}, "notes_on_the_results": {"notes": ["In 10²¹ V/m², Vzz comes out as +11.0 (asymmetry 0.17) at U1 and +7.84 (asymmetry 0.80) at U2. That isn't given as a value, since the f shell may be partly filled, and this calculation can't be relied on for which of its orbitals are filled.", "By Löwdin's projections, Co's d orbitals hold 8.01 electrons, and dxy + dx²−y² − (dxz + dyz)/2 − dz² is +0.03, with z along the axis of Vzz. These counts move charge from anions to cations, so they compare only between sites with like neighbours, and to about 0.03 electron. A positive imbalance makes Vzz more positive, but uneven p orbitals, which aren't counted, often outweigh it.", "At Si1, Si2, Si3 and Si4, a coarser mesh of k-points may change the gradient by up to a quarter, or by 0.04 × 10²¹ V/m² where it is small.", "Where the asymmetry is near 1, Vzz's sign and axis say little.", "The remaining notes are on the crystal's structure and ground state.", "The ground state's moments on uranium are the spins alone, without the orbital moments that spin–orbit coupling brings. The real moments on uranium, and their order, may be quite different, and in many such metals they vanish.", "In its magnetic order, a distortion strains the crystal by up to 0.4% and shifts atoms by up to 0.08 Å, which is averaged out in the structure that is given."]}, "run_times": {"this_property": ["r²SCAN single point with electric field gradients, 2 runs (24 atoms, spin-polarised): 2.4 min (270 k-points) and 24 min (480 k-points) on 32 vCPUs.", "r²SCAN single point (24 atoms, 270 k-points, spin-polarised): 2.8 min on 32 vCPUs (AMD EPYC).", "Together these used 16 vCPU-hours."]}}